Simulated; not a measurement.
{"formula": "Mg3PuN4", "space_group": "P2/c", "property": "effective masses", "method": {"name": "r²SCAN without spin–orbit coupling or phonons, as the bare bands' conductivity masses, averaged over each edge's carriers at 300 K", "program": "The DFT code and BoltzTraP2 26.3.1"}, "notes": ["A carrier's mass is the harmonic mean over directions.", "The distance to the next band is the least at one k-point, among the states within 0.1 eV of the edge.", "The moments are held in their order, which a real crystal may have lost at 300 K. Another order, even of nearly the same energy, can halve or double a heavy mass.", "Values are capped at 50 mₑ. A heavier mass is only rough, and the interpolation's noise can make it far too light.", "In reality an actinide's 5f bands are much changed by spin–orbit coupling and by correlation, which are left out, so the figures for any edge that is made of them are only a rough guide.", "The remaining notes are on the crystal's structure and ground state.", "A partly filled 5f shell has several states in r²SCAN, and a calculation can end in one that is up to 0.1 eV per atom above the lowest, with another gap and another ranking of the magnetic orders.", "r²SCAN puts the filled 5f levels of plutonium too high and the empty ones too low, so the real gap may be much wider than r²SCAN's.", "r²SCAN can choose the wrong magnetic order, or give one to a crystal that really has none."], "caution": "Some of these results are doubtful; see the notes after them.", "values": {"electron_mass_mₑ": 1.9, "electron_masses_by_direction_mₑ": {"at 8° from the normal to the ab plane": 0.73, "at 8° from a": 5.0, "along b": "over 50"}, "electron_density_of_states_mass_mₑ": 3.1, "effective_density_of_conduction_states_at_300_K_per_cm3": 1.4e+20, "distance_to_the_next_conduction_band_of_its_spin_eV": 0.06, "hole_mass_mₑ": 4.9, "hole_masses_by_direction_mₑ": {"at 13° from the normal to the ab plane": 2.6, "at 13° from a": 5.6, "along b": 20}, "hole_density_of_states_mass_mₑ": 6.6, "effective_density_of_valence_states_at_300_K_per_cm3": 4.2e+20, "distance_to_the_next_valence_band_of_its_spin_eV": 0.0}, "structure": {"cell": {"a": 5.541, "b": 6.256, "c": 5.667, "beta": 112.6}, "sites": [["Mg", "2e", 0, 0.1142, 0.25], ["Mg", "2e", 0, 0.631, 0.25], ["Mg", "2f", 0.5, 0.8748, 0.25], ["Pu", "2f", 0.5, 0.3636, 0.25], ["N", "4g", 0.2535, 0.13, 0.0168], ["N", "4g", 0.2662, 0.3912, 0.5112]], "relaxed_in": "r²SCAN", "starting_structure": "a calculated one from the Alexandria database"}, "ground_state": {"method": "r²SCAN", "program": "dft", "energy_above_hull_meV_per_atom": 43, "magnetic_order": "antiferromagnetic"}, "notes_on_the_results": {"notes": ["Electrons: 0.73 mₑ at 8° from the normal to the ab plane, 5.02 at 8° from a and 650 along b, with a harmonic mean of 1.90. Their density-of-states mass, with all bands and valleys, is 3.15 mₑ. At the edge's own wavevector, the next band of its spin lies 0.13 eV higher. Among the states within 0.1 eV of the edge, that vertical distance falls to about 0.06 eV.", "The gap of these bands, 0.50 eV, is well under HSE06's, 1.54, so their edges may be other states than the real ones, or have other shapes.", "The magnetic cell is twice as large as the crystal's primitive cell. That folds the bands, so the next band can be the same one, brought from another wavevector.", "The remaining notes are on the crystal's structure and ground state.", "The crystal lies 43 meV per atom above another structure of this formula, one built by analogy with a form of Ca₃UN₄, in space group I4/mmm.", "The ground state's moments on plutonium are the spins alone, without the orbital moments that spin–orbit coupling brings. The real moments on plutonium, and their order, may be quite different, or they may vanish.", "The ground state's band edges weren't searched for again with spin–orbit coupling, so its gap with that may be too wide."], "on_the_method": {"known_error": "We have no test on magnets or on bands as narrow as its holes', whose masses depend strongly on the functional, and whose real carriers often hop as small polarons."}}, "run_times": {"this_property": ["r²SCAN single point with band energies, 5 runs (32 atoms, 132 k-points, spin-polarised): from 2.7 min (bands at 58 k-points) to 6.5 min (bands at 320 k-points) on 16 vCPUs (Intel Xeon), summing to 22 min.", "BoltzTraP2, band interpolation and Boltzmann transport (32 atoms, 12 bands, 545 irreducible k-points): 8 s on 4 vCPUs (AMD EPYC).", "Together these used 5.8 vCPU-hours."]}}